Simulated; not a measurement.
{"formula": "Ca2HgAsP", "space_group": "Cmc2_1", "property": "spin–orbit splittings at the band edges", "method": {"name": "r²SCAN with spin–orbit coupling", "program": "dft", "known_error": "In our tests on 11 semiconductors with no atom heavier than tellurium, r²SCAN's split-off energies were typically 5% under the measured ones (in Carrier and Wei, arXiv:cond-mat/0403409), while its gaps are usually too narrow, and its spin splittings have had only one test against measurement (Sakano et al., arXiv:1205.3005)."}, "notes": ["The bands, and so the gap, were made self-consistent with spin–orbit coupling, with no atom moved."], "caution": "The crystal's structure or ground state is in some doubt; see the notes after the results.", "values": {"r²SCAN_gap_without_the_coupling_eV": 0.83, "r²SCAN_gap_with_the_coupling_eV": 0.83, "valence_top_at": "Γ", "conduction_bottom_at": "Γ", "valence_spin_splitting_meV": 0, "valence_spin_splitting_coefficient_α_eV_Å": 0.24, "conduction_spin_splitting_meV": 0, "conduction_spin_splitting_coefficient_α_eV_Å": 0.16}, "structure": {"cell": {"a": 4.241, "b": 16.06, "c": 7.214}, "sites": [["Ca", "4a", 0, 0.0352, 0], ["Ca", "4a", 0, 0.2049, 0.3642], ["Hg", "4a", 0, 0.4009, 0.1682], ["As", "4a", 0, 0.4317, 0.7887], ["P", "4a", 0, 0.1799, 0.7683]], "relaxed_in": "r²SCAN", "starting_structure": "a calculated one from the Open Quantum Materials Database"}, "ground_state": {"method": "r²SCAN", "program": "dft", "energy_above_hull_meV_per_atom": 17, "magnetic_order": "none"}, "notes_on_the_results": {"notes": ["Without the coupling, the valence edge at Γ has three levels within 295 meV. With it, the second pair of levels there lies 194 meV lower than the first, and the third 338 meV lower. The closest fit to one threefold level has a split-off energy of 140 meV. That doesn't count as a value, since unrelated levels can fit an energy so far under their spread by chance.", "Without the coupling, the conduction edge isn't a threefold level that lies clear of the other bands, so it gets no split-off energy.", "Spins at the valence edge: the band's two branches lie within 1 meV of each other. Near Γ they part by 2αk, with a linear coefficient α of 0.24 eV Å along [1 0 0], 0.07 along [0 1 0], and next to nothing at right angles to both. The spins keep mostly to one axis, along [0 1 0]. Their component along it makes up 92% of their squared length, with each direction of k weighted by its splitting squared. Rashba's pattern makes up 76% of the spins' squared length, with the same weights.", "Spins at the conduction edge: the band's two branches lie within 1 meV of each other. Near Γ they part by 2αk, with a linear coefficient α of 0.16 eV Å along [1 0 0], 0.08 along [0 1 0], and next to nothing at right angles to both. The spins circle round the point at right angles to k, in Rashba's pattern. Their component along any one axis makes up at most 79% of their squared length, with each direction of k weighted by its splitting squared. Rashba's pattern makes up 91% of the spins' squared length, with the same weights.", "The remaining notes are on the crystal's structure and ground state.", "Without spin–orbit coupling, a narrow gap in r²SCAN of a compound of Sb, Te, Hg or Tl can be too wide as well as too narrow."]}, "run_times": {"this_property": ["r²SCAN+SOC single point with band energies (10 atoms, 60 k-points, with a search for the band edges over many further k-points): 41 s on 16 vCPUs (Intel Xeon)."]}}